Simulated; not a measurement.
{"material": "amorphous Ti₄₉Ta₃₁Al₂₀ oxide", "family": "optical oxide films and glasses", "design": {"base": "Ti", "second": "Al", "second_percent": 20, "third": "Ta", "third_percent": 31, "fourth": null, "fourth_percent": 0}, "nominal_atomic_percent": {"Al": 6.55, "O": 67.27, "Ta": 10.15, "Ti": 16.04}, "method": "One cell of this glass, which learned potentials quenched from the melt and DFT then relaxed. One cell's values scatter about the glass's. Springs kept the hot anions from pairing. So fast a quench leaves more disorder than a real glass has, and the composition may really crystallise or unmix. VASP then calculated the cells in r²SCAN+rVV10 at one k-point, without spin. A cell counts as relaxed if no force is over 0.15 eV/Å. A learned potential proposes how the ions follow a strain or a field, and directions in which it slides are pinned. That can leave one cell's modulus a fifth too high. The moduli are Voigt's averages, an upper bound. Neighbours are counted within 1.32 times the cation's usual distance to its three nearest anions, and their means are over the cations. The mean bond length averages each kind of bond's median. The formation energy is from the elements' crystals and molecules, whose runs had their own cutoff and k-meshes, with no correction. The electrons' responses are plain r²SCAN's. The spectrum is of independent electrons on a finer mesh, with the empty bands raised by HSE06's shift. Tauc's line is fitted where α is 30,000 to 200,000 per cm, and no gap is given where it ends well below the cells' lowest transitions. The index is at 633 nm, from ε∞ in a finite field, with that spectrum's dispersion.", "check_against_measurements": {"summary": "Against measurements on dense films and bulk glasses of oxides and oxynitrides, this method's mean error, and its root-mean-square error in a change, were: density 1% low and 5% (45 cases); Young's modulus 18% low and 21% (29 cases); index 1% high and 3% (34 cases); dielectric constant κ 3% low and 37% (76 cases); Tauc gap 13% low and 23% (31 cases, and 1 with no value). Over amorphous materials of all sorts, they were 1% high and 2% for 50 bond lengths, and 1% high and 13% for 53 coordination numbers. No formation energy or thermal conductivity was compared.", "properties": {"density": {"bar": "met", "least_change_taken_as_resolved": "12%"}, "Young's modulus": {"bar": "missed, with an error in a change of 21% (23% among films), against a bar of 11% and 64% for predicting no change", "least_change_taken_as_resolved": "26%"}, "refractive index": {"bar": "missed, with an error in a change of 4.1% among films, against a bar of 3.5% and 19% for predicting no change", "least_change_taken_as_resolved": "7%"}, "dielectric constant κ": {"bar": "missed, with an error in a change of 37% (45% among films), against a bar of 15% and 90% for predicting no change", "least_change_taken_as_resolved": "57%"}, "Tauc gap": {"bar": "missed, with an error in a change of 23%, against a bar of 9% and 39% for predicting no change", "least_change_taken_as_resolved": "26%"}, "mean bond length": {"bar": "missed, with an error in a change of 2.7% among films, against a bar of 2% and 22% for predicting no change", "least_change_taken_as_resolved": "4%"}, "mean coordination number": {"bar": "missed, with an error in a change of 13% (15% among films), against a bar of 10% and 69% for predicting no change", "least_change_taken_as_resolved": "17%"}}}, "atoms_in_the_cell": {"Al": 6, "O": 66, "Ta": 10, "Ti": 16}, "density_g_per_cm3": 5.125, "youngs_modulus_gpa": 102.444, "mean_coordination": 5.312, "mean_bond_length_angstrom": 1.914, "formation_energy_ev_per_atom": -3.175, "static_dielectric_constant": 21.024, "refractive_index": 2.133, "tauc_gap_ev": 4.206, "bulk_modulus_gpa": 86.32, "shear_modulus_gpa": 39.335, "electronic_dielectric_constant": 4.34, "hse06_gap_between_levels_at_gamma_ev": 4.203, "failures": [], "structure_from_the_learned_potential": {"cubic_cell_side_angstrom": 10.718, "positions_angstrom": {"Al": [[4.043, 2.796, 10.619], [9.004, 8.403, 8.052], [1.796, 1.463, 4.218], [2.283, 10.385, 6.435], [10.109, 1.274, 0.559], [0.34, 2.466, 6.976]], "O": [[7.893, 2.516, 2.947], [1.069, 5.061, 2.356], [7.924, 3.832, 8.744], [6.755, 9.593, 2.232], [0.264, 4.837, 9.12], [9.644, 8.647, 9.641], [7.883, 7.246, 5.167], [1.196, 9.144, 5.875], [3.347, 1.142, 0.047], [3.276, 6.288, 0.46], [5.384, 10.43, 8.79], [4.279, 4.583, 6.547], [3.024, 0.143, 4.685], [4.278, 7.804, 8.547], [6.451, 10.238, 6.168], [9.493, 1.599, 6.691], [10.4, 2.792, 1.34], [8.831, 7.234, 1.967], [0.894, 0.084, 3.235], [0.009, 8.975, 1.539], [5.68, 3.76, 3.872], [2.869, 6.939, 5.684], [5.486, 7.097, 6.483], [1.567, 1.373, 6.132], [7.052, 5.616, 3.249], [9.153, 9.689, 6.876], [0.329, 6.153, 5.614], [6.337, 6.035, 8.921], [9.001, 1.303, 9.947], [7.237, 8.258, 7.901], [5.404, 8.139, 0.271], [0.475, 2.657, 4.069], [3.642, 4.758, 2.967], [5.478, 2.61, 9.564], [4.825, 3.203, 1.462], [3.501, 9.657, 1.705], [0.635, 2.046, 8.664], [8.905, 6.15, 10.447], [2.707, 1.734, 2.531], [5.941, 5.509, 0.61], [7.513, 2.32, 5.436], [9.164, 0.303, 1.78], [9.24, 6.678, 7.555], [7.163, 1.617, 7.896], [9.894, 3.929, 6.85], [1.825, 6.347, 7.964], [1.612, 3.845, 6.877], [4.004, 9.646, 6.528], [0.94, 0.47, 0.223], [4.747, 6.905, 2.578], [7.446, 4.732, 6.148], [7.69, 3.52, 0.458], [2.068, 7.489, 3.185], [6.759, 1.088, 0.689], [9.263, 4.79, 3.76], [4.792, 1.641, 6.333], [0.89, 6.706, 0.119], [3.38, 2.124, 8.294], [3.794, 5.386, 8.96], [10.154, 8.137, 3.993], [2.077, 10.394, 8.205], [2.542, 3.738, 10.47], [5.006, 9.125, 4.022], [8.607, 10.65, 4.207], [3.131, 2.781, 4.629], [5.505, 1.085, 3.438]], "Ta": [[7.481, 5.083, 10.137], [7.327, 0.721, 2.358], [5.07, 8.714, 2.114], [1.185, 7.613, 4.864], [8.244, 0.313, 6.008], [3.249, 3.015, 6.502], [1.953, 5.379, 9.774], [5.48, 9.008, 7.576], [3.772, 6.332, 7.162], [10.034, 7.619, 0.422]], "Ti": [[4.786, 10.615, 4.932], [5.281, 1.416, 8.114], [7.328, 6.529, 6.664], [4.359, 2.641, 3.125], [1.925, 1.052, 9.26], [8.194, 3.161, 7.008], [2.582, 6.024, 2.226], [5.453, 5.18, 2.435], [8.731, 6.588, 3.617], [4.884, 6.653, 10.097], [7.508, 3.769, 4.174], [10.152, 9.84, 3.038], [7.481, 2.159, 9.948], [10.613, 3.729, 2.816], [0.06, 5.501, 7.389], [2.389, 0.361, 1.415]]}}, "structure_relaxed_by_dft": {"cubic_cell_side_angstrom": 10.711, "positions_angstrom": {"Al": [[4.04, 2.791, 10.607], [9.006, 8.394, 8.049], [1.803, 1.462, 4.204], [2.295, 10.383, 6.427], [10.098, 1.259, 0.551], [0.339, 2.469, 6.974]], "O": [[7.898, 2.521, 2.95], [1.044, 5.054, 2.363], [7.891, 3.825, 8.725], [6.759, 9.58, 2.23], [0.253, 4.839, 9.116], [9.655, 8.656, 9.633], [7.872, 7.247, 5.163], [1.196, 9.144, 5.874], [3.351, 1.138, 0.045], [3.278, 6.287, 0.459], [5.381, 10.425, 8.794], [4.279, 4.569, 6.544], [3.022, 0.144, 4.686], [4.264, 7.797, 8.545], [6.439, 10.214, 6.166], [9.492, 1.594, 6.702], [10.416, 2.768, 1.338], [8.841, 7.231, 1.969], [0.883, 0.095, 3.247], [0.023, 8.987, 1.541], [5.669, 3.762, 3.868], [2.874, 6.942, 5.676], [5.494, 7.103, 6.491], [1.579, 1.389, 6.131], [7.06, 5.599, 3.239], [9.148, 9.676, 6.865], [0.322, 6.15, 5.607], [6.332, 6.035, 8.905], [8.993, 1.298, 9.93], [7.242, 8.263, 7.914], [5.395, 8.145, 0.26], [0.475, 2.654, 4.075], [3.63, 4.759, 2.946], [5.481, 2.608, 9.554], [4.823, 3.207, 1.45], [3.489, 9.644, 1.711], [0.636, 2.057, 8.664], [8.909, 6.163, 10.419], [2.714, 1.719, 2.525], [5.948, 5.513, 0.601], [7.51, 2.318, 5.432], [9.154, 0.31, 1.775], [9.227, 6.674, 7.547], [7.157, 1.595, 7.869], [9.885, 3.925, 6.833], [1.829, 6.342, 7.965], [1.601, 3.861, 6.881], [4.001, 9.636, 6.526], [0.936, 0.465, 0.212], [4.775, 6.898, 2.579], [7.444, 4.732, 6.14], [7.703, 3.521, 0.464], [2.069, 7.488, 3.177], [6.749, 1.104, 0.705], [9.258, 4.784, 3.775], [4.763, 1.627, 6.331], [0.9, 6.689, 0.158], [3.378, 2.14, 8.299], [3.798, 5.373, 8.955], [10.146, 8.137, 3.993], [2.086, 10.393, 8.2], [2.539, 3.734, 10.469], [4.995, 9.112, 4.019], [8.576, 10.654, 4.201], [3.125, 2.794, 4.614], [5.5, 1.084, 3.447]], "Ta": [[7.483, 5.086, 10.124], [7.323, 0.722, 2.38], [5.075, 8.707, 2.105], [1.186, 7.614, 4.861], [8.23, 0.313, 6.016], [3.236, 3.007, 6.499], [1.953, 5.379, 9.77], [5.482, 8.995, 7.577], [3.78, 6.324, 7.151], [10.035, 7.626, 0.424]], "Ti": [[4.79, 10.599, 4.928], [5.278, 1.41, 8.109], [7.334, 6.522, 6.668], [4.347, 2.649, 3.121], [1.923, 1.053, 9.257], [8.191, 3.15, 7.003], [2.55, 6.019, 2.213], [5.445, 5.173, 2.427], [8.727, 6.585, 3.623], [4.878, 6.65, 10.084], [7.506, 3.782, 4.172], [10.14, 9.836, 3.039], [7.474, 2.156, 9.966], [10.587, 3.711, 2.819], [0.074, 5.485, 7.381], [2.381, 0.347, 1.407]]}}, "run_times": ["melt and quench on the learned potential PET-MAD-S 1.6 (with VASP's single points, to correct its pressure), 6 runs (98 to 104 atoms): 7,058 to 13,360 s each on 4 vCPUs (AMD EPYC).", "r²SCAN+rVV10 relaxation in VASP, 6 runs (98 to 104 atoms): 454 to 2,399 s each on 16 vCPUs (AMD EPYC, Intel Xeon).", "r²SCAN response to a field in VASP, 4 runs (98 to 103 atoms): 960 to 2,029 s each on 16 vCPUs (AMD EPYC, Intel Xeon).", "r²SCAN+rVV10 force constants in VASP, 4 runs (98 to 103 atoms): 533 to 917 s each on 16 vCPUs (AMD EPYC, Intel Xeon).", "r²SCAN+rVV10 elastic constants in VASP, 6 runs (98 to 104 atoms): 897 to 1,613 s each on 16 vCPUs (AMD EPYC, Intel Xeon).", "HSE06 levels in VASP, 4 runs (98 to 103 atoms): 204 to 337 s each on 16 vCPUs (AMD EPYC, Intel Xeon).", "r²SCAN optical spectrum in VASP, 4 runs (98 to 103 atoms): 552 to 1,189 s each on 16 vCPUs (AMD EPYC, Intel Xeon)."]}